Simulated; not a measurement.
{"material": "amorphous P₁₀Se₈₀Te₁₀", "nominal_atomic_percent": {"P": 10.0, "Se": 80.0, "Te": 10.0}, "how_its_cells_were_made": "A learned potential (a NEP) cooled 6 melts of about 100 atoms (starting temperature 1200 K) at 0.7 K/ps, under 0.3 GPa, and another, PET-MAD, annealed them. VASP, in r²SCAN+rVV10 without spin, then relaxed each glass's atoms and volume at 0 K. The melts were cooled under a load, which was chosen to bring six trial glasses near their measured densities. So fast a quench leaves more disorder than a real glass has, and the composition may really crystallise or unmix.", "cell": "Number 3 of 6. One cell's values scatter about the glass's.", "atoms_in_the_cell": {"P": 10, "Se": 80, "Te": 10}, "structure": {"method": "A learned potential's quench, last relaxed in r²SCAN+rVV10 by our DFT code.", "cubic_cell_side_angstrom": 14.472, "positions_angstrom": {"P": [[6.55, 8.07, 10.98], [11.61, 13.06, 2.19], [8.08, 0.18, 9.61], [12.33, 12.3, 13.24], [3.11, 6.82, 2.09], [5.7, 9.17, 1.77], [6.07, 13.06, 12.49], [6.58, 7.37, 4.72], [10.49, 8.19, 11.9], [0.44, 3.32, 11.49]], "Se": [[0.96, 8.19, 10.7], [10.59, 13.8, 13.46], [1.09, 11.85, 3.95], [11.83, 0.74, 2.71], [6.98, 4.14, 12.98], [7.5, 8.26, 2.78], [5.76, 9.51, 9.41], [2.06, 10.02, 7.86], [3.86, 8.81, 3.05], [12.9, 3.5, 12.34], [3.33, 12.03, 10.97], [13.31, 4.18, 1.12], [8.57, 6.67, 5.57], [8.16, 2.41, 5.37], [13.33, 4.35, 3.46], [5.19, 7.89, 7.74], [9.36, 0.54, 6.2], [0.63, 9.22, 0.84], [4.05, 1.06, 8.78], [3.59, 1.16, 2.08], [11.52, 7.7, 3.48], [5.0, 6.34, 10.99], [1.74, 12.97, 9.55], [5.66, 12.02, 3.56], [1.75, 14.33, 1.33], [7.34, 2.56, 11.24], [2.67, 8.8, 12.22], [13.2, 1.48, 5.99], [9.48, 3.11, 10.47], [6.94, 14.17, 14.1], [5.86, 10.89, 12.71], [8.01, 6.75, 9.84], [9.55, 8.75, 6.35], [1.97, 2.0, 7.87], [1.46, 7.12, 0.49], [2.3, 12.94, 5.65], [9.12, 9.68, 12.9], [10.67, 12.13, 9.64], [1.84, 10.51, 13.53], [3.56, 7.07, 9.24], [13.85, 7.14, 12.1], [2.3, 4.32, 8.72], [10.21, 6.19, 12.73], [9.86, 8.21, 9.7], [4.05, 13.99, 12.17], [2.37, 5.53, 3.6], [6.16, 5.17, 4.2], [12.99, 8.2, 8.67], [4.95, 6.03, 0.95], [2.3, 3.53, 0.06], [3.61, 11.21, 6.57], [13.35, 12.44, 0.84], [12.51, 9.08, 12.27], [13.76, 8.14, 3.35], [1.97, 4.69, 12.54], [11.36, 11.69, 3.79], [5.65, 1.91, 7.35], [13.66, 0.03, 7.79], [1.25, 1.42, 10.97], [5.32, 8.05, 14.3], [5.95, 11.35, 1.25], [7.81, 13.79, 7.47], [7.8, 11.93, 4.48], [8.68, 3.69, 2.14], [13.49, 12.32, 6.9], [11.46, 3.82, 7.83], [9.17, 3.96, 8.23], [13.58, 13.88, 12.15], [0.15, 4.59, 9.57], [11.29, 5.25, 4.08], [9.69, 12.88, 0.95], [14.02, 12.46, 10.28], [2.36, 12.18, 2.0], [1.53, 8.22, 6.42], [5.74, 4.2, 7.94], [7.28, 12.72, 10.53], [0.56, 1.1, 4.58], [10.34, 14.47, 9.92], [7.38, 1.93, 3.18], [2.25, 2.5, 5.51]], "Te": [[12.36, 1.85, 0.24], [9.12, 3.08, 14.25], [12.21, 6.22, 7.02], [13.52, 8.86, 6.19], [4.6, 2.17, 0.0], [10.2, 9.62, 0.75], [7.59, 10.32, 6.5], [10.98, 11.98, 7.09], [4.32, 5.09, 5.98], [10.95, 6.86, 0.77]]}}, "density": {"method": "The volume that VASP's r²SCAN+rVV10 gave after the learned potential's quench.", "known_error": "It was about 4% under the measured density in 32 chalcogenide glasses and films.", "g_per_cm3": 4.33}, "thermal_conductivity": {"method": "Calculated by the harmonic theory of Allen and Feldman, in r²SCAN+rVV10 without spin, by our plane-wave PAW DFT code. That relaxed the cell's atoms again at its volume, to 0.003 eV/Å, and found its force constants by perturbation theory, at 300 eV and Γ. They were interpolated to 4×4×4 wavevectors, with the long-ranged forces of the Born charges. A mode's diffusivity sums its couplings to the others by the heat flux, and we gave that sum's delta function a Gaussian's standard deviation of 0.36 meV, which is four spacings of the lower half of the modes. The modes have Bose–Einstein statistics, and the structure is frozen at every temperature. Anharmonicity, the long free paths of sound waves, any electrons' heat and a film's interfaces are left out.", "known_error": "It usually reads low, and it failed its check on changes. For about 35 chalcogenide glasses and films at room temperature, it gave a median of about 0.75 of the measured value, and 0.6 to 1.15 for eight in ten. Most bulk selenides read about 0.7, as did Ge₂Sb₂Te₅, the best-measured film, while one laboratory's films and two Te-rich glasses mostly read high. It followed the changes among bulk Ge–Ga–Se glasses, but among like tellurides it did worse than assuming none. Other temperatures are unchecked, and many such glasses soften or crystallise below 600 K.", "at_300_k_w_per_m_k": 0.139, "along_x_y_and_z_at_300_k_w_per_m_k": [0.125, 0.122, 0.17], "by_temperature_w_per_m_k": {"100 K": 0.13, "150 K": 0.135, "200 K": 0.137, "250 K": 0.138, "300 K": 0.139, "400 K": 0.139, "500 K": 0.14, "600 K": 0.14}}, "dielectric_response": {"method": "Perturbation theory in r²SCAN+rVV10 by our DFT code, on one shifted k-point, with the ions' part from the harmonic modes at Γ. One soft mode can dominate that part in a cell.", "known_error": "These weren't checked against measurements, and defect levels in a quenched cell's gap can inflate them. In 99 chalcogenide cells the electronic constant was a median 6% above that of a method in VASP, and the static one 9%. In this cell, the program warned that the k-points may be too few for this response.", "electronic_dielectric_constant": 9.02, "static_dielectric_constant": 14.0, "mean_born_charges_e": {"P": 1.83, "Se": -0.38, "Te": 1.2}}, "run_times": ["r²SCAN+rVV10 relaxation, perturbation theory with a field and Allen–Feldman sums in our DFT code (100 atoms): 1,118 s on 16 vCPUs (AMD EPYC)."]}